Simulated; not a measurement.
{"formula": "ZrO2", "space_group": "P4_2/nmc", "property": "formation and cohesive energy", "units": {"formation energy": "eV per atom", "cohesive energy": "eV per atom"}, "notes": ["These energies are for 0 K, without zero-point motion, and without spin–orbit coupling unless their method names it.", "The starting structure is a calculated one from the Materials Project, with 6 atoms in the primitive cell.", "A method without structure_from relaxed the crystal itself. Its time sums all of its runs on this crystal, with any search of magnetic orders. A method with structure_from starts from that ground state, whose runs its time leaves out, and so does one with relaxed_again_from, which then relaxes the crystal by its own method. Runs on elements and free atoms, which many crystals share, are mostly left out too. Machines differ, so like runs' times can differ severalfold. K-points are counted before symmetry."], "calculated": {"the local density approximation": [{"method": "LDA", "program": "dft", "notes": ["Its PAW files were made for PBE, and in tests two programs' LDA formation energies typically differed by 0.01 eV per atom, and by 0.02 in oxides."], "values": {"formation energy": -3.803}, "vCPU_hours": 0.016, "longest_run": "LDA single point (6 atoms, 576 k-points): 5 s on 4 vCPUs (Intel Xeon)"}], "GGAs": [{"method": "BLYP", "program": "dft", "values": {"formation energy": -3.528}, "vCPU_hours": 0.017, "longest_run": "BLYP relaxation (6 atoms, 150 k-points, 9 steps): 5 s on 4 vCPUs (AMD EPYC)"}, {"method": "PBE", "program": "dft", "values": {"formation energy": -3.383}, "vCPU_hours": 0.011, "longest_run": "PBE relaxation (6 atoms, 150 k-points, 6 steps): 3 s on 4 vCPUs (AMD EPYC)"}, {"method": "PBEsol", "program": "dft", "values": {"formation energy": -3.496}, "vCPU_hours": 0.012, "longest_run": "PBEsol relaxation (6 atoms, 150 k-points, 6 steps): 3 s on 4 vCPUs (AMD EPYC)"}, {"method": "revPBE", "program": "dft", "values": {"formation energy": -3.203}, "vCPU_hours": 0.013, "longest_run": "revPBE relaxation (6 atoms, 150 k-points, 7 steps): 4 s on 4 vCPUs (AMD EPYC)"}, {"method": "RPBE", "program": "dft", "values": {"formation energy": -3.185}, "vCPU_hours": 0.018, "longest_run": "RPBE single point (6 atoms, 490 k-points): 5 s on 4 vCPUs (Intel Xeon)"}], "GGAs with dispersion forces": [{"method": "PBE+D3", "program": "dft", "values": {"formation energy": -3.458}, "vCPU_hours": 0.012, "longest_run": "PBE+D3 relaxation (6 atoms, 150 k-points, 6 steps): 3 s on 4 vCPUs (AMD EPYC)"}, {"method": "revPBE+D3", "program": "dft", "values": {"formation energy": -3.357}, "vCPU_hours": 0.013, "longest_run": "revPBE+D3 relaxation (6 atoms, 150 k-points, 6 steps): 3 s on 4 vCPUs (AMD EPYC)"}], "meta-GGAs": [{"method": "r²SCAN", "program": "dft", "notes": ["Its formation energy is from ω-Zr (space group P6/mmm, lower in r²SCAN than its usual form) and O₂ molecules."], "values": {"formation energy": -3.715, "cohesive energy": 7.51}, "vCPU_hours": 0.03, "longest_run": "r²SCAN relaxation (6 atoms, 150 k-points, 6 steps): 12 s on 4 vCPUs (Intel Xeon)"}, {"method": "r²SCAN+D3", "program": "dft", "values": {"formation energy": -3.754}, "vCPU_hours": 0.028, "longest_run": "r²SCAN+D3 single point (6 atoms, 576 k-points): 7 s on 4 vCPUs (Intel Xeon)"}, {"method": "r²SCAN+D4", "program": "dft", "values": {"formation energy": -3.773}, "vCPU_hours": 0.026, "longest_run": "r²SCAN+D4 single point (6 atoms, 576 k-points): 8 s on 4 vCPUs (Intel Xeon)"}, {"method": "r²SCAN+rVV10", "program": "dft", "notes": ["Its formation energy is from ω-Zr (space group P6/mmm, lower in r²SCAN+rVV10 than its usual form) and O₂ molecules."], "values": {"formation energy": -3.782, "cohesive energy": 7.67}, "vCPU_hours": 0.028, "longest_run": "r²SCAN+rVV10 relaxation (6 atoms, 150 k-points, 6 steps): 8 s on 4 vCPUs (AMD EPYC)"}], "hybrid functionals": [{"method": "B3LYP", "program": "dft", "values": {"formation energy": -3.729}, "vCPU_hours": 0.19, "longest_run": "B3LYP relaxation (6 atoms, 75 k-points, 6 steps): 26 s on 16 vCPUs (AMD EPYC)"}, {"method": "HSE06", "program": "dft", "values": {"formation energy": -3.567}, "vCPU_hours": 0.22, "longest_run": "HSE06 relaxation (6 atoms, 75 k-points, 5 steps): 34 s on 16 vCPUs (AMD EPYC)"}, {"method": "HSE06+D3", "program": "dft", "values": {"formation energy": -3.624}, "vCPU_hours": 0.39, "longest_run": "HSE06+D3 relaxation (6 atoms, 75 k-points, 8 steps): 53 s on 16 vCPUs (AMD EPYC)"}, {"method": "HSEsol", "program": "dft", "values": {"formation energy": -3.673}, "vCPU_hours": 0.49, "longest_run": "HSEsol relaxation (6 atoms, 75 k-points, 6 steps): 91 s on 16 vCPUs (AMD EPYC)"}, {"method": "PBE0", "program": "dft", "values": {"formation energy": -3.585}, "vCPU_hours": 0.16, "longest_run": "PBE0 relaxation (6 atoms, 75 k-points, 5 steps): 20 s on 16 vCPUs (Intel Xeon)"}, {"method": "r²SCAN0", "program": "dft", "values": {"formation energy": -3.805}, "vCPU_hours": 0.24, "longest_run": "r²SCAN0 relaxation (6 atoms, 75 k-points, 6 steps): 38 s on 16 vCPUs (AMD EPYC)"}, {"method": "r²SCANh", "program": "dft", "values": {"formation energy": -3.752}, "vCPU_hours": 0.24, "longest_run": "r²SCANh relaxation (6 atoms, 75 k-points, 6 steps): 34 s on 16 vCPUs (AMD EPYC)"}]}}